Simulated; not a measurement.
{"material": "amorphous SiO₂/largely crystalline HfO₂ with an oxide layer of 75% Zr and 25% Nb", "family": "dipole layers between amorphous silica and largely crystalline hafnia", "design": {"dopant": "Nb", "codopant": "Zr", "share": 75}, "added_cations_1e14_per_cm2": {"Nb": 1.81, "Zr": 5.44}, "method": "Learned potentials made this structure. NEP89 quenched the two films, and PET-MAD relaxed them, and then, with every mass set to 25 u, melted the middle of the stack at 5000 K, held it at 3200 K for 4.5 ps, cooled it to 1400 K in 9 ps and then to 100 K, and relaxed it. r²SCAN at 500 eV (PAW, Γ point, dipole correction) then relaxed it for up to 12 steps, towards 0.12 eV/Å. Atoms tagged 0 stayed where the potentials put them, and those tagged 2 moved as one body. The undoped stacks' and crystalline oxides' values were calculated beforehand in the DFT code, with the same PAW files. A threshold shift is the vacuum step of a blank, which is the same stack with a layer of HfO₂, less this stack's.", "check_against_measurements": "This method missed its check: for six elements, differences between mean shifts were 0.32 V off, where 0.25 was allowed and predicting no change gives 0.44. That supports a large change's direction, and not its size. The other quantities are unchecked. No measured shift was compared for Nb. No measured shift was compared for Zr.", "limits": "There is no silicon channel, gate metal or fixed charge, and the layer was put at the interface by hand. The potentials have no explicit long-range electrostatics. PET-MAD's energies favour large dipoles more than r²SCAN's do, so it probably exaggerates differences between layers. The slab's free faces can set its gap. The melt's height is fixed by an assumed volume for each oxide, which the added thickness mostly repeats.", "note": "This is one small glass. Its step scatters from glass to glass by 0.6 to 1.2 V, depending on the layer, so only the mean of many is a prediction. A state's shares are as the DFT code divides it among the atoms, and another division would give other shares.", "zero_of_the_shifts": "The blank only adds HfO₂ to HfO₂, which should shift nothing, yet its vacuum step lies 0.26 ± 0.05 V from that of the stack with no layer, for an unknown cause. So the zero of these shifts is unsure by about that much, and those from the blank were mostly more negative than the measured ones. This layer's mean shift is negative from the blank and positive from the stack with no layer, so the calculation doesn't show which way it moves a threshold.", "threshold_shift_of_all_cells_V": {"mean": -0.087, "standard_error": 0.065, "cells": 128, "mean_from_the_stack_with_no_layer": 0.178}, "r2SCAN": {"vacuum_step_hafnia_less_silica_eV": -3.114, "slab_gap_eV": 2.993, "highest_filled_state_shares": {"O": 0.96, "Si": 0.03, "Hf": 0.0, "Nb": 0.0, "Zr": 0.01}, "lowest_empty_state_shares": {"O": 0.32, "Si": 0.01, "Hf": 0.02, "Nb": 0.64, "Zr": 0.02}, "threshold_shift_V": 2.366, "largest_force_left_eV_per_angstrom": 0.086, "dopants": {"Nb": {"effective_coordination_number": 4.65, "oxygen_bond_angstrom": 1.921, "share_of_its_oxygens_on_Si": 0.4, "share_of_its_oxygens_on_Hf": 0.4}, "Zr": {"effective_coordination_number": 4.62, "oxygen_bond_angstrom": 2.043, "share_of_its_oxygens_on_Si": 0.42, "share_of_its_oxygens_on_Hf": 0.5}}, "Si_O_Si_bridges": 40, "oxygens_on_one_Si": 16, "O_O_bonds": 0}, "structure_from_the_learned_potentials": {"cell_angstrom": [10.5, 10.5, 29.0], "elements": "O Si Si O Si Si O O O O O O O O Si Si O Si O O Si O Si O O O O O O O O O Si Si Si Si O Si O O O O O O O O O Si Si Si O O Si O Si Si Si O O Si O Si O O O O O O O O Si O O O O Hf O Hf Hf O O Hf O O Hf O O O O O O O O O Hf O O O O Hf Hf O Hf Hf Hf O O Hf O Hf O O Hf Hf Hf O Hf O Hf Hf O Hf O O O O O O O O O O O O Hf O O Hf O O Hf Hf O O Nb Zr O O O Zr O O O O Zr O Zr Nb O Zr O O O Zr O O O O O", "tags": "0011110101001001111010101000011110000011100111111000010001011110000010012121122121112112222211121212122112222122222112121111111221211112222112121111111111111111111111111", "positions_angstrom": [[3.792, 8.636, 7.509], [7.759, 6.128, 5.776], [9.192, 1.141, 9.244], [6.676, 8.579, 13.583], [0.012, 8.737, 8.784], [4.168, 9.305, 10.926], [2.529, 9.743, 5.58], [4.104, 4.917, 9.671], [0.84, 8.974, 7.383], [9.573, 7.433, 8.657], [9.82, 1.981, 7.912], [0.315, 0.647, 5.892], [1.069, 8.45, 9.952], [5.934, 2.507, 5.486], [5.158, 8.145, 8.25], [6.316, 10.086, 13.107], [7.896, 6.055, 12.311], [3.2, 1.078, 8.93], [5.227, 10.084, 11.888], [5.305, 6.587, 7.868], [10.345, 2.724, 11.736], [7.894, 6.068, 7.387], [4.166, 3.406, 10.293], [7.062, 10.428, 5.44], [5.648, 2.798, 9.987], [6.581, 5.103, 5.328], [7.075, 1.338, 7.638], [5.059, 8.904, 5.203], [7.426, 7.683, 5.367], [5.063, 8.465, 9.818], [3.21, 8.35, 11.787], [7.699, 0.276, 12.631], [9.064, 5.389, 11.401], [0.003, 4.905, 5.915], [1.467, 10.311, 6.665], [2.9, 5.617, 5.709], [6.392, 8.9, 7.508], [5.436, 4.038, 5.793], [3.892, 3.49, 11.881], [4.004, 5.394, 16.224], [7.616, 1.27, 9.803], [0.161, 3.307, 5.762], [8.515, 2.015, 5.589], [10.443, 6.205, 11.563], [10.48, 1.795, 13.103], [10.054, 1.717, 10.512], [2.963, 2.509, 9.662], [4.497, 0.865, 15.377], [6.188, 1.649, 8.959], [7.073, 1.446, 6.02], [10.377, 5.223, 7.514], [4.625, 1.343, 8.217], [3.629, 8.592, 5.873], [8.75, 5.208, 9.779], [6.535, 8.962, 5.869], [9.963, 1.967, 6.292], [4.356, 5.309, 8.133], [2.537, 5.556, 12.741], [9.2, 5.596, 5.194], [2.472, 3.962, 12.519], [3.326, 10.42, 10.058], [0.298, 7.231, 15.0], [9.59, 10.078, 9.034], [1.372, 5.433, 5.241], [4.016, 4.548, 5.122], [2.956, 5.472, 7.335], [5.168, 4.098, 7.409], [2.117, 0.875, 7.739], [4.158, 10.301, 16.565], [3.246, 7.139, 5.302], [9.157, 5.873, 8.367], [5.678, 0.455, 14.366], [4.279, 7.437, 23.878], [10.25, 3.059, 15.537], [0.782, 10.252, 23.833], [6.173, 10.325, 19.68], [5.594, 1.651, 18.893], [0.781, 3.632, 22.343], [4.282, 8.883, 22.356], [0.743, 3.826, 20.155], [6.033, 5.047, 21.861], [4.607, 6.974, 17.139], [7.888, 6.349, 19.814], [9.408, 8.893, 18.223], [4.28, 3.631, 22.345], [1.554, 7.616, 14.031], [1.267, 3.472, 11.576], [6.033, 10.296, 21.871], [0.78, 4.997, 23.818], [7.779, 10.251, 23.832], [7.783, 4.998, 23.818], [2.531, 5.045, 21.862], [7.756, 3.877, 20.201], [3.601, 7.94, 15.671], [2.501, 10.364, 19.742], [7.778, 2.193, 23.874], [0.747, 8.088, 16.337], [7.778, 7.438, 23.876], [6.857, 9.584, 17.891], [6.03, 6.293, 23.448], [7.318, 6.792, 14.046], [4.279, 2.191, 23.876], [0.781, 8.885, 22.358], [0.914, 2.364, 18.545], [7.405, 2.615, 18.527], [2.532, 2.517, 22.061], [9.531, 7.77, 22.066], [7.781, 8.884, 22.357], [9.53, 10.297, 21.876], [6.097, 5.266, 19.822], [6.03, 7.77, 22.065], [2.53, 10.298, 21.874], [9.53, 6.292, 23.448], [9.529, 1.05, 23.457], [2.53, 6.293, 23.448], [9.481, 3.672, 18.129], [9.507, 5.131, 19.652], [0.781, 2.193, 23.873], [9.601, 10.342, 19.765], [6.03, 1.046, 23.455], [10.461, 9.127, 12.376], [0.799, 7.814, 18.363], [6.007, 4.113, 18.154], [2.933, 1.643, 18.978], [2.332, 3.982, 18.14], [4.321, 9.519, 20.125], [7.932, 1.062, 19.727], [9.53, 2.518, 22.062], [4.285, 10.249, 23.83], [9.968, 0.93, 17.984], [4.282, 4.997, 23.818], [9.284, 7.401, 14.547], [0.666, 0.109, 14.964], [0.755, 1.059, 20.09], [7.66, 7.654, 18.25], [9.531, 5.045, 21.86], [6.029, 2.518, 22.062], [7.779, 3.632, 22.344], [2.531, 7.771, 22.066], [5.596, 6.993, 18.975], [2.373, 5.225, 19.687], [2.53, 1.048, 23.456], [7.752, 9.05, 20.243], [0.781, 7.438, 23.877], [1.262, 1.942, 14.912], [8.433, 0.074, 16.853], [5.346, 6.226, 13.941], [3.026, 0.738, 14.608], [2.756, 6.824, 18.456], [2.349, 9.582, 15.889], [1.766, 1.902, 16.692], [8.608, 10.006, 15.096], [7.638, 1.852, 16.768], [9.211, 3.842, 11.928], [1.228, 7.724, 11.79], [9.45, 6.252, 17.773], [3.518, 6.262, 14.394], [9.581, 4.672, 16.254], [2.003, 9.502, 17.963], [9.507, 10.442, 13.364], [8.107, 5.043, 15.357], [0.62, 6.351, 19.807], [0.806, 9.008, 20.161], [4.18, 2.945, 17.89], [2.276, 3.304, 14.007], [6.61, 7.141, 16.608], [0.515, 5.66, 15.5], [4.231, 4.325, 20.1], [4.647, 2.317, 16.101]]}, "structure_after_r2SCAN": {"cell_angstrom": [10.5, 10.5, 29.0], "elements": "O Si Si O Si Si O O O O O O O O Si Si O Si O O Si O Si O O O O O O O O O Si Si Si Si O Si O O O O O O O O O Si Si Si O O Si O Si Si Si O O Si O Si O O O O O O O O Si O O O O Hf O Hf Hf O O Hf O O Hf O O O O O O O O O Hf O O O O Hf Hf O Hf Hf Hf O O Hf O Hf O O Hf Hf Hf O Hf O Hf Hf O Hf O O O O O O O O O O O O Hf O O Hf O O Hf Hf O O Nb Zr O O O Zr O O O O Zr O Zr Nb O Zr O O O Zr O O O O O", "tags": "0011110101001001111010101000011110000011100111111000010001011110000010012121122121112112222211121212122112222122222112121111111221211112222112121111111111111111111111111", "positions_angstrom": [[3.792, 8.636, 7.509], [7.759, 6.128, 5.776], [9.163, 1.143, 9.215], [6.626, 8.7, 13.522], [-0.009, 8.747, 8.757], [4.137, 9.323, 10.901], [2.529, 9.743, 5.58], [4.109, 4.92, 9.67], [0.84, 8.974, 7.383], [9.571, 7.431, 8.67], [9.82, 1.981, 7.912], [0.315, 0.647, 5.892], [1.086, 8.479, 9.899], [5.934, 2.507, 5.486], [5.158, 8.145, 8.25], [6.271, 10.197, 13.026], [7.813, 6.131, 12.238], [3.195, 1.083, 8.918], [5.169, 10.17, 11.832], [5.305, 6.587, 7.868], [10.294, 2.817, 11.649], [7.894, 6.068, 7.387], [4.152, 3.408, 10.276], [7.062, 10.428, 5.44], [5.625, 2.774, 10.01], [6.581, 5.103, 5.328], [7.075, 1.338, 7.638], [5.059, 8.904, 5.203], [7.426, 7.683, 5.367], [5.043, 8.473, 9.819], [3.206, 8.37, 11.804], [7.647, 0.382, 12.53], [9.001, 5.447, 11.376], [0.003, 4.905, 5.915], [1.467, 10.311, 6.665], [2.9, 5.617, 5.709], [6.392, 8.9, 7.508], [5.436, 4.038, 5.793], [3.828, 3.529, 11.857], [3.889, 5.596, 16.045], [7.6, 1.278, 9.797], [0.161, 3.307, 5.762], [8.515, 2.015, 5.589], [10.365, 6.276, 11.566], [10.473, 1.905, 13.022], [10.003, 1.738, 10.5], [2.952, 2.512, 9.65], [4.422, 1.026, 15.238], [6.176, 1.653, 8.95], [7.073, 1.446, 6.02], [10.377, 5.223, 7.514], [4.625, 1.343, 8.217], [3.629, 8.592, 5.873], [8.73, 5.206, 9.767], [6.535, 8.962, 5.869], [9.963, 1.967, 6.292], [4.356, 5.309, 8.133], [2.478, 5.684, 12.537], [9.2, 5.596, 5.194], [2.398, 4.081, 12.379], [3.276, 10.416, 10.038], [0.218, 7.354, 14.872], [9.567, 10.078, 9.032], [1.372, 5.433, 5.241], [4.016, 4.548, 5.122], [2.956, 5.472, 7.335], [5.168, 4.098, 7.409], [2.117, 0.875, 7.739], [4.051, 10.483, 16.442], [3.246, 7.139, 5.302], [9.157, 5.873, 8.367], [5.635, 0.573, 14.286], [4.125, 7.7, 23.672], [10.171, 3.201, 15.427], [0.628, 10.514, 23.627], [6.021, 10.551, 19.453], [5.453, 1.868, 18.675], [0.627, 3.895, 22.137], [4.128, 9.146, 22.15], [0.598, 4.062, 19.961], [5.879, 5.31, 21.656], [4.49, 7.177, 16.94], [7.752, 6.574, 19.616], [9.269, 9.124, 18.026], [4.126, 3.894, 22.139], [1.473, 7.72, 13.908], [1.198, 3.584, 11.434], [5.879, 10.56, 21.666], [0.626, 5.26, 23.612], [7.625, 10.514, 23.626], [7.629, 5.261, 23.612], [2.377, 5.308, 21.656], [7.607, 4.11, 20.0], [3.552, 8.136, 15.454], [2.355, 10.605, 19.541], [7.624, 2.456, 23.668], [0.675, 8.244, 16.18], [7.624, 7.701, 23.671], [6.708, 9.786, 17.687], [5.876, 6.556, 23.242], [7.236, 6.896, 13.951], [4.125, 2.454, 23.67], [0.627, 9.148, 22.152], [0.764, 2.588, 18.342], [7.259, 2.84, 18.31], [2.378, 2.78, 21.855], [9.377, 8.033, 21.86], [7.627, 9.147, 22.151], [9.376, 10.56, 21.67], [5.96, 5.488, 19.61], [5.876, 8.033, 21.859], [2.376, 10.561, 21.668], [9.376, 6.555, 23.242], [9.375, 1.313, 23.251], [2.376, 6.556, 23.242], [9.338, 3.886, 17.954], [9.372, 5.367, 19.452], [0.627, 2.456, 23.667], [9.449, 10.582, 19.555], [5.876, 1.309, 23.249], [10.419, 9.203, 12.26], [0.665, 8.035, 18.19], [5.86, 4.332, 17.955], [2.801, 1.888, 18.834], [2.175, 4.215, 17.933], [4.17, 9.756, 19.938], [7.771, 1.29, 19.523], [9.376, 2.781, 21.857], [4.131, 10.512, 23.624], [9.808, 1.171, 17.79], [4.128, 5.26, 23.612], [9.201, 7.514, 14.451], [0.615, 0.245, 14.829], [0.605, 1.296, 19.89], [7.537, 7.858, 18.042], [9.378, 5.308, 21.655], [5.875, 2.781, 21.856], [7.626, 3.895, 22.138], [2.377, 8.034, 21.86], [5.484, 7.225, 18.777], [2.234, 5.449, 19.475], [2.377, 1.311, 23.25], [7.61, 9.292, 20.046], [0.627, 7.7, 23.671], [1.188, 2.095, 14.771], [8.282, 0.282, 16.654], [5.278, 6.338, 13.773], [2.962, 0.911, 14.45], [2.637, 7.046, 18.27], [2.264, 9.751, 15.726], [1.714, 2.065, 16.561], [8.586, 10.13, 14.952], [7.501, 2.068, 16.559], [9.156, 3.909, 11.929], [1.195, 7.761, 11.708], [9.334, 6.466, 17.592], [3.452, 6.444, 14.178], [9.48, 4.826, 16.085], [1.869, 9.71, 17.792], [9.473, 10.546, 13.199], [7.977, 5.154, 15.221], [0.488, 6.584, 19.628], [0.647, 9.254, 19.975], [4.024, 3.153, 17.68], [2.152, 3.491, 13.891], [6.512, 7.308, 16.406], [0.446, 5.793, 15.38], [4.086, 4.56, 19.906], [4.554, 2.497, 15.927]]}, "run_times": ["melt and quench of 2 cells with the learned potential PET-MAD, 64 runs (169 atoms): 2,537 to 5,374 s each on 4 vCPUs (AMD EPYC, Intel Xeon).", "r²SCAN relaxation, 128 runs (169 atoms): 93 to 1,081 s each on 16 vCPUs (AMD EPYC, Intel Xeon).", "HSE06 single point, 4 runs (169 atoms): 486 to 819 s each on 16 vCPUs (AMD EPYC, Intel Xeon)."]}